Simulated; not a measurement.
{"formula": "CaAcPuO6", "space_group": "P-31c", "property": "refractive index and optical absorption", "method": {"name": "r²SCAN by independent particles, moved to HSE06's gap, without excitons, local fields, phonons or spin–orbit coupling", "program": "dft", "known_error": "We have no test on magnets, and in our tests on 54 other crystals with direct gaps over 1.2 eV, it missed the refractive index measured below the gap by 3% on average."}, "notes": ["In a magnet one shift for all transitions is crude, and those within an ion's own shell, which colour many such crystals, are missing. With Pu, spin–orbit coupling could lower the edge by anything from almost nothing to about 1.2 eV, and no value from this spectrum is corrected for that. If p, d or f levels of Pu form a band edge, spin–orbit coupling mixes them, which can brighten a weak or forbidden transition, though not one that parity forbids. r²SCAN misplaces the f levels of Pu, so the transitions from or to them are unreliable.", "Spin–orbit coupling, which is left out, splits a partly filled f shell, and may change the gap and this spectrum markedly.", "The onsets share the error of HSE06's gap. We have no test on such magnets, and in our tests on four magnetic dioxides of actinides HSE06 missed the measured gap by 0.3 eV on average.", "The remaining notes are on the crystal's structure and ground state.", "A partly filled 5f shell has several states in r²SCAN, and a calculation can end in one that is up to 0.1 eV per atom above the lowest, with another gap and another ranking of the magnetic orders.", "r²SCAN puts the filled 5f levels of plutonium too high and the empty ones too low, so the real gap may be much wider than r²SCAN's, as it was by 1.5 to 2 eV in our tests of three dioxides.", "With spin–orbit coupling a gap in r²SCAN is usually too narrow, so it needn't be nearer the real one than the gap without.", "r²SCAN can choose the wrong magnetic order, or give one to a crystal that really has none."], "caution": "The crystal's structure or ground state is in some doubt; see the notes after the results.", "structure": {"cell": {"a": 5.776, "c": 10.197}, "sites": [["Ca", "2c", "1/3", "2/3", 0.25], ["Ac", "2b", 0, 0, 0], ["Pu", "2d", "2/3", "1/3", 0.25], ["O", "12i", 0.0419, 0.3813, 0.6413]], "relaxed_in": "r²SCAN", "starting_structure": "a calculated one from the Alexandria database"}, "values": {"refractive_index_at_long_wavelengths": 2.11, "electronic_permittivity": 4.43, "refractive_index_at_589_nm": 2.21, "refractive_index_at_589_nm_by_polarisation": {"across c": 2.23, "along c": 2.16}, "birefringence_at_long_wavelengths": 0.069, "birefringence_at_589_nm": 0.075, "abbe_number": 13, "onset_of_direct_absorption_at_1_per_μm_eV": 3.24, "onset_above_band_gap_eV": 0.04, "onset_of_direct_absorption_at_10_per_μm_eV": 3.52, "direct_absorption_at_589_nm_per_μm": 0, "efficiency_of_an_ideal_solar_cell_0.5_μm_thick_by_direct_absorption_percent": 2.6}, "ground_state": {"method": "r²SCAN", "program": "dft", "energy_above_hull_meV_per_atom": 2, "magnetic_order": "antiferromagnetic", "kind_of_order_is_decided_in_this_method": false}, "notes_on_the_results": {"notes": ["Every transition is moved up by 1.14 eV, which makes the least direct gap 3.23 eV, as in HSE06. The band gap in HSE06 is 3.20 eV, and without phonons nothing is absorbed between the two.", "The transition across r²SCAN's least direct gap, at Γ, is weak: its Kane energy 2|p|²/m is 0.15 eV, as a mean over polarisations (0.00 across c and 0.46 along c). The first transition at that point whose mean Kane energy is 1 eV or more lies 2.78 eV higher.", "The polarisations' onsets lie close together: their spread, from where one reaches 1 per μm to where all do, is 0.07 eV.", "Up to 10 eV, the mean ε₂, smoothed by 0.1 eV, has 5 peaks, of which the lowest in energy and the most prominent are 4.9 at 4.0 eV, 6.1 at 6.2 eV, 5.3 at 7.1 eV and 3.7 at 8.4 eV.", "Sunlight (AM1.5G) offers 1.1 mA/cm² above the band gap of 3.20 eV, of which a film 500 nm thick on a mirror, with no reflection at its front, absorbs 1.0. With only the radiative loss of a perfect absorber with that gap, a film's efficiency would be 2.6%.", "The remaining notes are on the crystal's structure and ground state.", "The ground state's moments on plutonium are the spins alone, without the orbital moments that spin–orbit coupling brings. The real moments on plutonium, and their order, may be quite different, or they may vanish.", "The magnetic order is undecided, since the lowest states are too close to rank with confidence.", "The gap depends on the order: in r²SCAN and on the same k-points, another state, with a net moment of 1.0 μB per formula unit, has a gap that is 0.06 eV narrower."]}, "run_times": {"this_property": ["HSE06 single point with band energies, 2 runs (18 atoms, 32 k-points, bands at 1 k-point, spin-polarised): 3.1 to 4.5 min each on 32 vCPUs (Intel Xeon).", "PBEsol+U single point, 2 runs (18 atoms, 12 k-points, spin-polarised): 30 to 32 s each on 4 vCPUs (Intel Xeon).", "PBEsol+U search for the lowest filling of the orbitals (18 atoms, 12 k-points, spin-polarised, light settings): 83 s on 4 vCPUs (Intel Xeon).", "r²SCAN single point with independent-particle optics, 2 runs (18 atoms, 196 k-points, spin-polarised): 67 s (1 k-point for the optics, 86 empty bands) and 21 min (119 empty bands, k·p interpolation between the k-points) on 16 vCPUs (Intel Xeon).", "Together these used 10 vCPU-hours."]}}